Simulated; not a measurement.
{"formula": "LaCo2Zn", "space_group": "R-3m", "property": "magnetic moments under pressure", "method": {"name": "r²SCAN, from cells of slightly less and more volume with the shape and atoms relaxed, at 0 K", "program": "dft", "known_error": "In our tests of r²SCAN on three strongly magnetic metals, the net moment's fall with pressure was within 12% of the measured one in two of them, but three times too small in YFe₂, and in 29 crystals whose d ln m/d ln V was 1 or more, another meta-GGA found no magnetic order in half, and typically differed by a factor of two in the rest."}, "notes": ["The remaining notes are on the crystal's structure and ground state.", "r²SCAN puts the magnetic metals Cr, Fe and Co too low in energy beside many of their compounds, so one that has been made can seem unstable, most of all where that element is among its competing phases.", "r²SCAN can give a metal moments that are too large, or that the real one lacks, and can choose the wrong order."], "structure": {"cell": {"a": 4.191, "c": 15.129}, "sites": [["La", "3a", 0, 0, 0], ["Co", "6c", 0, 0, 0.1804], ["Zn", "3b", 0, 0, 0.5]], "relaxed_in": "r²SCAN", "starting_structure": "a calculated one from the Alexandria database"}, "values": {"log_moment_slope_with_log_volume": 1.08, "hydrostatic_bulk_modulus_GPa": 79.9}, "ground_state": {"method": "r²SCAN", "program": "dft", "energy_above_hull_meV_per_atom": 95, "magnetic_order": "antiferromagnetic"}, "notes_on_the_results": {"notes": ["With 2% less and more volume (steps of 0.02 in ln V), and the shape and atoms relaxed, in the same magnetic order, the pressure changes by +1.65 and −1.54 GPa, which is a bulk modulus of 79.9 GPa. Each 1% of volume changes a by 0.24% and c by 0.52%.", "The integral of the spin density's size, which is 1.02 μB per atom, changes by −2.17% when squeezed and by +2.13% when stretched, so d ln m/d ln V is 1.08.", "The remaining notes are on the crystal's structure and ground state.", "The crystal lies 95 meV per atom above another structure of this formula, one from Alexandria in space group Pmma."]}, "run_times": {"this_property": ["r²SCAN relaxation in a fixed cell, 5 runs (8 atoms, 722 k-points, spin-polarised): from 10 s (1 step) to 26 s (3 steps) on 16 vCPUs (Intel Xeon), summing to 96 s."]}}